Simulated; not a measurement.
{"formula": "K6CoSe4", "space_group": "P6_3mc", "property": "phonon spectrum", "method": {"name": "harmonic phonons by finite displacements in r²SCAN+rVV10", "program": "The DFT code for the forces and phonopy 4.13 for the interpolation, with our own scripts for the force constants and sums", "known_error": "In our tests of r²SCAN on magnetic insulators, mostly with a U, the highest optical frequency at Γ, without any longitudinal shift, was typically 1% from the measured one and at worst 35% (17 crystals), and the entropy, which lacks the spins' part, up to 22% too low (4)."}, "notes": ["The force constants are from frozen waves at 4 distinct wavevectors, on a superlattice that is at least 15 Å across.", "The LO–TO splitting is from Born charges and ε∞ found by perturbation theory with PBEsol+U, on the crystal as relaxed in PBEsol+U, with a U of 3.32 eV on Co, so the longitudinal modes and the highest frequency are less sure than the rest.", "The optical frequencies at Γ are without the shift of the longitudinal modes.", "The sums over the modes are given whether or not the crystal survives to each temperature, and leave out anharmonicity, thermal expansion and the spins' part.", "An instability between the calculated wavevectors could be missed, as could a weak one to a uniform strain.", "The Debye temperature is that of a Debye spectrum with the same mean frequency, and can lie far from the usual one, which rests on the sound waves.", "The dispersion's lines are in the reciprocal axes of the conventional cell, and run from Γ up to the wave that doubles the primitive cell. A point with * is interpolated, which is least sure for the lowest branches, and can make a real mode imaginary. At ζ = 0 the longitudinal modes have their shift for that direction.", "The remaining notes are on the crystal's structure and ground state.", "Without a U, the gap in r²SCAN+rVV10 of a compound with moments on an open d shell can be several times too narrow.", "r²SCAN+rVV10 can choose the wrong magnetic order, or give one to a crystal that really has none."], "values": {"has_imaginary_modes": false, "highest_frequency_cm-1": 215, "optical_frequencies_at_gamma_cm-1": [54, 54, 63, 63, 66, 66, 67, 75, 76, 78, 78, 80, 80, 92, 92, 93, 94, 94, 97, 100, 100, 102, 103, 105, 105, 107, 108, 111, 112, 112, 112, 112, 121, 126, 126, 126, 126, 127, 127, 133, 135, 135, 141, 141, 141, 146, 148, 148, 148, 151, 157, 157, 163, 164, 164, 164, 169, 193, 193, 194, 198, 203, 203], "highest_longitudinal_frequency_at_gamma_cm-1": 215, "frequencies_at_zone_boundary_cm-1": {"M": [30, 32, 45, 46, 60, 61, 62, 63, 68, 72, 73, 77, 80, 84, 84, 87, 89, 90, 90, 94, 94, 94, 96, 98, 101, 104, 106, 106, 107, 107, 108, 111, 114, 115, 115, 116, 118, 123, 125, 128, 128, 130, 132, 132, 139, 140, 141, 143, 144, 145, 149, 150, 154, 155, 156, 160, 163, 164, 178, 182, 194, 195, 196, 198, 200, 214], "A": [35, 35, 35, 35, 55, 55, 55, 55, 57, 57, 71, 71, 71, 71, 76, 76, 90, 90, 95, 95, 95, 95, 102, 102, 104, 104, 106, 106, 106, 106, 115, 115, 120, 120, 120, 120, 124, 124, 124, 124, 135, 135, 135, 135, 141, 141, 141, 141, 143, 143, 154, 154, 158, 158, 160, 160, 160, 160, 168, 168, 198, 198, 198, 198, 206, 206], "L": [41, 41, 42, 42, 47, 47, 52, 52, 67, 67, 74, 74, 80, 80, 88, 88, 89, 89, 92, 92, 93, 93, 95, 95, 103, 103, 106, 106, 110, 110, 114, 114, 120, 120, 121, 121, 122, 122, 126, 126, 128, 128, 130, 130, 139, 139, 140, 140, 144, 144, 148, 148, 151, 151, 158, 158, 163, 163, 180, 180, 198, 198, 200, 200, 205, 205]}, "dispersion_cm-1": {"(ζ, 0, 0)": {"ζ = 0": [0, 0, 0, 54, 54, 63, 63, 66, 66, 67, 75, 76, 78, 78, 80, 80, 92, 92, 93, 94, 94, 97, 100, 100, 102, 103, 105, 106, 107, 108, 111, 112, 112, 112, 118, 121, 126, 126, 126, 126, 127, 127, 133, 135, 137, 141, 141, 146, 148, 148, 148, 151, 151, 157, 157, 163, 164, 164, 169, 177, 193, 193, 194, 198, 203, 215], "ζ = 1/4*": [19, 19, 35, 50, 57, 59, 62, 66, 66, 71, 72, 76, 79, 80, 83, 88, 91, 91, 92, 94, 95, 95, 97, 97, 104, 104, 104, 106, 107, 108, 111, 112, 112, 114, 114, 118, 122, 124, 126, 127, 129, 130, 133, 135, 137, 137, 142, 145, 146, 147, 148, 151, 154, 155, 157, 159, 164, 165, 174, 180, 193, 194, 195, 198, 202, 215], "ζ = 1/2": [30, 32, 45, 46, 60, 61, 62, 63, 68, 72, 73, 77, 80, 84, 84, 87, 89, 90, 90, 94, 94, 94, 96, 98, 101, 104, 106, 106, 107, 107, 108, 111, 114, 115, 115, 116, 118, 123, 125, 128, 128, 130, 132, 132, 139, 140, 141, 143, 144, 145, 149, 150, 154, 155, 156, 160, 163, 164, 178, 182, 194, 195, 196, 198, 200, 214]}, "(ζ, ζ, 0)": {"ζ = 0": [0, 0, 0, 54, 54, 63, 63, 66, 66, 67, 75, 76, 78, 78, 80, 80, 92, 92, 93, 94, 94, 97, 100, 100, 102, 103, 105, 106, 107, 108, 111, 112, 112, 112, 118, 121, 126, 126, 126, 126, 127, 127, 133, 135, 137, 141, 141, 146, 148, 148, 148, 151, 151, 157, 157, 163, 164, 164, 169, 177, 193, 193, 194, 198, 203, 215], "ζ = 1/3*": [39, 39, 46, 46, 46, 61, 63, 69, 69, 73, 78, 78, 78, 84, 84, 85, 90, 90, 93, 93, 94, 95, 97, 97, 99, 99, 105, 106, 106, 106, 111, 111, 112, 112, 117, 117, 121, 123, 123, 127, 131, 131, 131, 133, 139, 139, 142, 142, 145, 145, 146, 149, 152, 152, 157, 161, 165, 165, 180, 180, 195, 195, 195, 199, 199, 214], "ζ = 1/2": [30, 32, 45, 46, 60, 61, 62, 63, 68, 72, 73, 77, 80, 84, 84, 87, 89, 90, 90, 94, 94, 94, 96, 98, 101, 104, 106, 106, 107, 107, 108, 111, 114, 115, 115, 116, 118, 123, 125, 128, 128, 130, 132, 132, 139, 140, 141, 143, 144, 145, 149, 150, 154, 155, 156, 160, 163, 164, 178, 182, 194, 195, 196, 198, 200, 214]}, "(0, 0, ζ)": {"ζ = 0": [0, 0, 0, 54, 54, 63, 63, 66, 66, 67, 75, 76, 78, 78, 80, 80, 92, 92, 94, 94, 97, 99, 100, 100, 102, 103, 105, 105, 108, 109, 112, 112, 112, 112, 113, 121, 126, 126, 126, 126, 127, 127, 133, 135, 135, 141, 141, 141, 148, 148, 148, 151, 157, 157, 161, 164, 164, 164, 165, 169, 193, 193, 198, 203, 203, 211], "ζ = 1/4*": [20, 20, 33, 51, 51, 55, 55, 60, 60, 64, 71, 71, 76, 76, 78, 78, 93, 93, 94, 97, 98, 98, 100, 101, 101, 102, 102, 106, 106, 107, 115, 115, 116, 116, 116, 123, 126, 126, 126, 126, 130, 130, 131, 136, 136, 141, 141, 142, 145, 145, 151, 153, 158, 158, 159, 162, 163, 163, 166, 170, 195, 195, 201, 202, 202, 210], "ζ = 1/2": [35, 35, 35, 35, 55, 55, 55, 55, 57, 57, 71, 71, 71, 71, 76, 76, 90, 90, 95, 95, 95, 95, 102, 102, 104, 104, 106, 106, 106, 106, 115, 115, 120, 120, 120, 120, 124, 124, 124, 124, 135, 135, 135, 135, 141, 141, 141, 141, 143, 143, 154, 154, 158, 158, 160, 160, 160, 160, 168, 168, 198, 198, 198, 198, 206, 206]}}, "density_of_states": {"bin_width_cm-1": 20, "percent_of_modes": [0, 3, 7, 10, 16, 17, 17, 15, 5, 7, 3]}, "mean_frequency_cm-1": 117, "mean_frequency_by_element_cm-1": {"K": 115, "Co": 158, "Se": 110}, "debye_temperature_of_the_mean_frequency_K": 225, "widest_gap_cm-1": 11, "branch_groups": [{"branches": 60, "range_cm-1": [0, 182], "kinetic_energy_percent": {"K": 59, "Se": 37}}, {"branches": 6, "range_cm-1": [193, 215], "kinetic_energy_percent": {"Co": 61, "Se": 33}}], "zero_point_energy_meV_per_atom": 21.8, "vibrational_free_energy_meV_per_atom": {"50 K": 21, "100 K": 15, "200 K": -11, "298 K": -49, "600 K": -209, "1000 K": -482}, "vibrational_entropy_J_per_K_mol_atoms": {"50 K": 6.2, "100 K": 17.0, "200 K": 32.1, "298 K": 41.6, "600 K": 58.8, "1000 K": 71.5}, "isochoric_heat_capacity_J_per_K_mol_atoms": {"50 K": 11.2, "100 K": 19.5, "200 K": 23.4, "298 K": 24.2, "600 K": 24.8, "1000 K": 24.9}, "isochoric_specific_heat_at_298_K_J_per_g_K": 0.437, "mean_on_site_force_constant_N_per_m": {"K": 33, "Co": 98, "Se": 67}, "rms_displacement_along_one_axis_at_298_K_Å": {"K": 0.156, "Co": 0.12, "Se": 0.131}, "rms_displacement_along_one_axis_at_0_K_Å": {"K": 0.066, "Co": 0.049, "Se": 0.05}, "rms_displacement_by_axis_at_298_K_Å": {"K": {"c": 0.165, "perpendicular to c": 0.151}, "Co": {"c": 0.128, "perpendicular to c": 0.115}, "Se": {"c": 0.137, "perpendicular to c": 0.127}}}, "structure": {"cell": {"a": 10.106, "c": 7.803}, "sites": [["K", "6c", 0.147, 0.853, 0], ["K", "6c", 0.4736, 0.5264, 0.3174], ["Co", "2b", "1/3", "2/3", 0.7021], ["Se", "2b", "1/3", "2/3", 0.0201], ["Se", "6c", 0.198, 0.802, 0.6028]], "relaxed_in": "r²SCAN+rVV10", "starting_structure": "a calculated one from the Materials Project"}, "ground_state": {"method": "r²SCAN+rVV10", "program": "dft", "energy_above_hull_meV_per_atom": 0, "magnetic_order": "antiferromagnetic"}, "notes_on_the_results": {"notes": ["The zone's boundary is listed only where a wave doubles the cell. The softest mode there has 54% of its kinetic energy on Se, 35% on K and 11% on Co, and moves the atoms mostly perpendicular to c.", "The forces are those of its calculated antiferromagnetic order at 0 K."]}, "run_times": {"this_property": ["r²SCAN+rVV10 single point, 63 runs (spin-polarised): from 39 s (22 atoms, 48 k-points) to 3.8 min (44 atoms, 24 k-points) on 16 vCPUs, summing to 2.2 h.", "PBEsol+U single point, 4 runs (22 atoms, spin-polarised): from 18 s (12 k-points, light settings) to 41 s (3×3×3 k-mesh) on 4 vCPUs (AMD EPYC), summing to 1.9 min.", "PBEsol+U single point (22 atoms, 80 k-points, spin-polarised): 25 s on 16 vCPUs (AMD EPYC).", "PBEsol+U search for the lowest filling of the orbitals, 2 runs (22 atoms, 2×2×2 k-mesh, spin-polarised, light settings): 28 to 67 s each on 4 vCPUs (AMD EPYC).", "PBEsol+U relaxation (22 atoms, 3×3×3 k-mesh, spin-polarised, 4 steps): 23 s on 16 vCPUs (AMD EPYC).", "PBEsol+U single point with band energies, 2 runs (22 atoms, 80 k-points, spin-polarised): 35 s (bands at 16 k-points) and 41 s (bands at 28 k-points) on 16 vCPUs (AMD EPYC).", "PBEsol+U DFPT permittivity and Born charges with their ground state (22 atoms, 36 k-points, further k-points of its own for the field's response, spin-polarised): 2.6 min on 16 vCPUs (AMD EPYC).", "phonopy, phonon spectrum and thermal properties from given force constants (22 atoms): 3 s on 4 vCPUs (AMD EPYC).", "phonopy, phonon density of states from given force constants (22 atoms): 2 s on 4 vCPUs (AMD EPYC).", "phonopy, phonon dispersion from given force constants (22 atoms): 2 s on 4 vCPUs (AMD EPYC).", "Together these used 37 vCPU-hours."]}}